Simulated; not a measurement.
{"formula": "YPd3Zn2", "space_group": "P6/mmm", "property": "orbital make-up of the electronic states", "method": {"name": "r²SCAN, with Löwdin's projections of the states", "program": "our DFT code", "known_error": "In our tests on 61 crystals, our DFT code and VASP agreed within 0.05 eV on a centre and 1 point on a share nine times in ten, but another choice of orbitals often changes a share by 10 to 60% of itself, and typically moves a centre by 0.1 eV, or by 0.3 for an early metal's d and 0.7 for a metal's p."}, "notes": ["Our DFT code projects the states on free atoms' orbitals, made orthogonal by Löwdin's method, and our own script averages over energy, so counts and shares are approximate.", "A shell's centre is the mean energy of the middle 80% of its filled states, over all its element's atoms, and its marks are the means around their 10% and 90% points. Its count includes its share of the bonds, so a formally empty shell has one too.", "In our tests against measurement (in arXiv:1505.05245 and arXiv:2007.11150), r²SCAN put the d states of Zn and Cd 1.6 to 3.2 eV too high.", "Energies are from the Fermi level, and states are counted down to −12 eV, or −17 for Y 4d and Zn 3d. A shell may have gaps between its marks, so its centre is a mean and needn't be a level. Weight in a distant band can pull a mark far out, and the centre too.", "Densities of states are of both spins, and are converged to about 5%, except beside narrow peaks and in dips. Those at the Fermi level are averaged over about 0.1 eV, so beside a steep edge they take in its tail.", "The d shell of Y is wide enough to take in part of the neighbours' states, so its weight in the filled states and at the Fermi level can be too high."], "caution": "Some of these results are doubtful; see the notes after them.", "values": {"filled_shells": {"Y 4d": {"electrons_per_atom": 1.9, "centre_eV": -2.68, "lower_mark_eV": -6.0, "upper_mark_eV": -0.4}, "Pd 4d": {"electrons_per_atom": 9.5, "centre_eV": -3.23, "lower_mark_eV": -5.1, "upper_mark_eV": -1.8}, "Zn 3d": {"electrons_per_atom": 10.0, "centre_eV": -7.44, "lower_mark_eV": -7.7, "upper_mark_eV": -6.7}}, "states_at_the_fermi_level_per_eV_per_atom": 0.42, "mean_states_per_eV_per_atom_in_ranges_from_the_fermi_level": {"−1.5 to 0 eV": 0.38, "−0.3 to 0 eV": 0.35, "0 to 0.3 eV": 0.42, "0 to 1.5 eV": 0.61}, "shares_at_the_fermi_level_percent": {"Y 4d": 32, "Pd 4d": 20, "Zn 3d": 1, "the rest": 47}, "states_at_the_fermi_level_per_eV_per_atom_of_its_element": {"Y 4d": 0.79, "Pd 4d": 0.17, "Zn 3d": 0.013}}, "structure": {"cell": {"a": 5.494, "c": 3.963}, "sites": [["Y", "1a", 0, 0, 0], ["Pd", "3g", 0.5, 0, 0.5], ["Zn", "2c", "1/3", "2/3", 0]], "relaxed_in": "r²SCAN", "starting_structure": "a calculated one from the Alexandria database"}, "ground_state": {"method": "r²SCAN", "program": "our DFT code", "energy_above_hull_meV_per_atom": 62, "magnetic_order": "none"}, "notes_on_the_results": {"notes": ["Within 1.5 eV of the Fermi level the density of states, per eV and atom and averaged over about 0.1 eV, is highest (1.01) at +1.00 eV. It stays above half of that from +0.73 to +1.48 eV. Within 1.5 eV of the Fermi level it is lowest (0.30) at −0.35 eV.", "The rest of the states lies in shells that aren't named, such as most elements' outer s, or in no orbital, as between the atoms. At the Fermi level it is so large that the named shells are a poor description. Most metals' empty p shells aren't projected on, so their neighbours' counts and shares take in part of that weight.", "The remaining notes are on the crystal's structure and ground state.", "Another structure of this formula, one from Alexandria in space group P6_3/mmc, lies 48 meV per atom below the crystal."]}, "run_times": {"this_property": ["Our DFT code, r²SCAN single point with density of states (6 atoms, 576 k-points, 3,332-point k-mesh for the density of states): 56 s on 4 vCPUs (Intel Xeon)."]}}